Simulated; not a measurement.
{"series": "The residual resistivity of NiAl (CsCl type) with C between the sites (begun at the place that a learned potential chose)", "what_changes": "their number", "about": "These values are gathered from the members' own records, and the series may have further members that aren't given here. A pair of members is compared in the methods that have both. The methods disagree on it if two put it in opposite orders, each by more than any stated margin, and it's otherwise too close to tell if one is within that margin. Signs are counted likewise. A percentage is null where the mean size is within the margin. Agreement between methods doesn't show that they're right.", "quantities": [{"quantity": "the residual resistivity, in µΩ·cm", "methods_and_checks": ["The Kubo–Greenwood formula on plane-wave DFT in VASP, with our own extrapolation from an added scattering rate η to none, in three random supercells of about 200 sites, with their atoms at rest after relaxations by a learned potential and then PBEsol. That potential alone chose the place between the sites. The cells' scatter leaves a value unsure by several per cent or more, in all the methods alike, so close members' order is unsure. We didn't calculate whether a crystal would hold so much disorder. We compared about 680 of our results with about 3 defects for each 100 sites, in PBEsol, with the dilute limit by another method and program, which they needn't match exactly. In hosts with ample carriers, about 530 defects with no spin gave a median of 0.99 times that limit, with four fifths between 0.78 and 1.22 times, and all between 0.3 and 2.5. Another 70 weak scatterers, whose limit is under 5 µΩ·cm, gave 0.8 to 2.3 times, and 34 that were run with spin 0.2 to 1.9. In semimetals and other hosts with few carriers, 46 gave 0.1 to 3.3 times. That leaves out the cases that we call unresolved and ten whose guests lay in another place, and no larger amount was compared. The functionals share these errors, so their spread is no bound on them. This method narrowly passed its lab check on crystals. r²SCAN (or PBEsol, for three with moments) was off by a factor of 1.32 on average, where our limit for passing is 1.35, against the measured residual resistivities of 21 crystals with 2 to 26% of vacancies or solutes. It gave 0.6 to 1.3 times the measured value, but 3.5 times for one nitride whose perfect crystal is unstable. It put in the right order all ten pairs that differ only in amount, and whose measured values differ by over 20%. None had interstitials or exchanged atoms, and none was of NiAl, TiN, Ru, Mo, Rh or Ir."], "members": [{"member": "2.8 for each 100 of all its sites", "r²SCAN": 39.1, "PBEsol": 37.9, "LDA": 37.5}, {"member": "6.1 for each 100 of all its sites", "r²SCAN": 89.9, "PBEsol": 86.8, "LDA": 86.2}, {"member": "11.8 for each 100 of all its sites", "note": "A cell changed its shape by 3%, which a film's surroundings might not allow.", "r²SCAN": 155.0, "PBEsol": 148.0, "LDA": 147.0}], "agreement": {"margin": 2.0, "all methods": {"on_each_member's_sign": {"agree": 3, "disagree": 0}, "on_each_pair's_order": {"agree": 3, "disagree": 0}}, "PBEsol against r²SCAN": {"on_each_member's_sign": {"agree": 3, "disagree": 0}, "on_each_pair's_order": {"agree": 3, "disagree": 0}, "mean_difference": -3.77, "mean_absolute_difference_as_percent_of_the_mean_size": 4.0, "mean_absolute_difference_in_changes_between_members_as_percent_of_their_mean_size": 5.0}, "LDA against r²SCAN": {"on_each_member's_sign": {"agree": 3, "disagree": 0}, "on_each_pair's_order": {"agree": 3, "disagree": 0}, "mean_difference": -4.43, "mean_absolute_difference_as_percent_of_the_mean_size": 4.7, "mean_absolute_difference_in_changes_between_members_as_percent_of_their_mean_size": 5.5}}}]}